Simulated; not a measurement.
{"formula": "ThCl4", "space_group": "I4_1/amd", "property": "point defect", "of": {"defect": "interstitial Li"}, "method": {"name": "r²SCAN+rVV10 supercell at one k-point, searched from several starting structures in PBEsol, corrected for its size, and set against HSE06's band edges", "program": "VASP 6.6.1, with our DFT code for the band edges and the permittivity, and pydefect 0.10.1 for the correction"}, "notes": ["Charges from +1 to −1 were calculated, in a supercell of 50 atoms whose images lie 11.3 Å apart. There, at one mean-value k-point, away from Γ, VASP relaxed nine defect structures with PBEsol, and then, with r²SCAN+rVV10, the best at each charge that the defect held. A relaxation stops, often at its first step in the second functional, once it is predicted to gain under 4 meV more in the first or 8 meV in the second, and that gain is counted. One that runs out of steps may have up to 50 meV left. The size correction (after Kumagai and Oba) uses a static permittivity of 6.5 to 11.2 by axis.", "The remaining notes are on the crystal's structure and ground state.", "A real form can lie above another if it is made at high pressure or temperature. DFT can also misrank two forms, as r²SCAN puts rutile above anatase, and hcp Co above bcc.", "The gap of a halide in r²SCAN+rVV10 is typically 25 to 35% too narrow, by our tests.", "With spin–orbit coupling a gap in r²SCAN+rVV10 is usually too narrow, so it needn't be nearer the real one than the gap without."], "caution": "Some of these results are doubtful; see the notes after them.", "values": {"host_band_gap_eV": 5.32, "stable_charges": [1, 0], "further_charges_may_be_stable": true, "transition_levels": [{"charges": "+1/0", "above_valence_band_eV": 4.37, "below_conduction_band_eV": 0.94, "kind": "electron localised at the defect"}], "formation_energy_with_fermi_level_at_valence_band_top_eV": {"+1": -3.87, "0": 0.5}, "formation_energy_with_fermi_level_in_mid_gap_eV": -1.21, "growth_for_these_energies": {"favours_the_defect": "most", "chemical_potentials_from_elements_at_0_K_eV": {"Li": -1.03}, "in_equilibrium_with": ["elemental Th", "solid LiCl from the Materials Project"]}, "unpaired_electrons": {"+1": 0, "0": 1}, "capture_of_a_carrier": {"charge_before": 0, "captures": "hole", "zero_phonon_line_eV": 4.37, "relaxation_energy_eV": 0.74, "mean_phonon_energy_meV": 32, "huang_rhys_factor": 23.0, "classical_barrier_to_nonradiative_capture_eV": 4.43, "emission_peak_if_radiative_eV": 3.63, "emission_width_at_300_K_eV": 0.49}}, "structure": {"origin_choice": 2, "cell": {"a": 8.508, "c": 7.46}, "sites": [["Th", "4a", 0, 0.75, 0.125], ["Cl", "16h", 0, 0.0629, 0.2024]], "relaxed_in": "r²SCAN+rVV10", "starting_structure": "a measured one from the Crystallography Open Database"}, "ground_state": {"method": "r²SCAN+rVV10", "program": "our DFT code", "energy_above_hull_meV_per_atom": 14, "magnetic_order": "none"}, "notes_on_the_results": {"notes": ["Aligned by the mean electrostatic potential, HSE06's valence-band top lies 0.52 eV below r²SCAN+rVV10's, and its conduction-band bottom 0.57 eV above r²SCAN+rVV10's, whose gap is 4.22 eV with the supercell's settings. These values leave out spin–orbit coupling, which narrows the ground state's gap by 0.13 eV. Unless it is said below, a deep level stays put while those edges move, so its depth changes by that edge's shift.", "At the level (+1/0) the electron is localised on a single Th (one with 8 Cl neighbours). Its energy is taken from the orbital that it fills, in the distorted cell with that orbital empty, since r²SCAN would spread it out, and moves with the conduction-band bottom from r²SCAN to HSE06. It isn't known whether the defect can turn negative, since no starting structure put a second electron into the first one's distortion.", "At a charge of +1, it has 6 Cl at 2.35 to 2.62 Å. At a charge of 0 the defect has the localised electron. 98% of its orbital is on one Th. The Th's 8 bonds to Cl, of 2.69 to 3.00 Å, lengthen by between 0.08 and 0.12 Å.", "From its element at 0 K, whatever else that would form, it costs 1.03 eV less.", "At a charge of 0 the defect can capture a hole from the valence-band top, which frees 4.37 eV. The atoms then move, by 2.6 amu^½ Å in mass-weighted distance, and give 0.74 eV to phonons, so the emission peaks at 3.63 eV. Of that relaxation, 0.27 eV is the correction for the cell's size, mostly for the ions' polarisation beyond it. The motion and its forces are only those within the cell. By the forces that set off that motion, the phonons' mean energy is 32 meV, and so the Huang–Rhys factor is 23. That makes the band 0.37 eV wide at half its height in the cold, and 0.49 eV at 300 K. The two states' parabolas cross 4.4 eV up, which is the classical barrier to capture without light. Any error in HSE06's gap passes into these energies. Stiff modes rule the phonons' mean energy, so the Huang–Rhys factor is a lower bound. The hole is taken from its band's edge, though by this method it first traps itself in this crystal, by 0.72 eV, which would lower the zero-phonon line by as much. In our tests in GaN, this method's emission peaks were 0.15 to 0.9 eV too low.", "Much of the conduction-band bottom lies on Th, whose 5f levels r²SCAN+rVV10 misplaces, so the defect's levels are less sure than usual.", "By this method an electron also traps itself in the perfect crystal, by 0.61 eV, so no more than the rest of its depth binds it to the defect.", "Cl₂ is taken as no richer than at 1000 K and 1 bar, and all else is at 0 K. With the Fermi level less than 3.87 eV above the valence-band top its energy is below zero, so it would form until it had pushed the Fermi level back.", "Only the nearest neighbours are listed, so longer bonds may be left out. HSE06 often makes so wide a gap too narrow, by a few tenths of an eV or, in the widest, by over 2 eV, so levels may lie further from one edge or both than is given, and one just inside the true gap may be missed. The edges' error also passes into the formation energies of charged states, and of those with a shallow or localised carrier.", "The remaining notes are on the crystal's structure and ground state.", "The crystal lies 14 meV per atom above another structure of this formula, one from the Materials Project in space group I4_1/a."], "on_the_method": {"known_error": "This sort of defect wasn't checked systematically, but donors' levels deeper than 0.1 eV were 0.4 eV from measured ones on average, and anion vacancies' 0.6 eV; formation energies were 0.5 eV off for Schottky and Frenkel pairs, nearly all in halides, and a like calculation of neutral oxygen vacancies was 0.8 eV off."}}, "run_times": {"this_property": ["Our DFT code, r²SCAN single point, 2 runs (10 atoms): 5 s (32 k-points) and 11 s (144 k-points) on 4 vCPUs (AMD EPYC).", "Our DFT code, r²SCAN single point with band energies, 3 runs (10 atoms, 32 k-points): from 6 s (bands at 17 k-points) to 11 s (bands at 18 k-points) on 4 vCPUs (AMD EPYC), summing to 25 s.", "Our DFT code, HSE06 single point with band energies, 2 runs (10 atoms, 3×3×3 k-mesh): 25 s (bands at 1 k-point) and 33 s (bands at 2 k-points) on 16 vCPUs (AMD EPYC).", "Our DFT code, r²SCAN single point with band energies (10 atoms, 4×4×4 k-mesh, bands at 4 k-points): 8 s on 4 vCPUs (AMD EPYC).", "Our DFT code, r²SCAN DFPT Γ-point phonons, permittivity and Born charges with their ground state (10 atoms, 32 k-points, further k-points of its own for the field's response): 18 s on 16 vCPUs (AMD EPYC).", "pydefect, finite-size charge corrections, 13 runs: 2 to 3 s each on 4 vCPUs, summing to 29 s.", "Its runs, timed or not, include those on the perfect crystal, and any on an element, but not those behind its hull of competing phases."]}}